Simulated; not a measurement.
{"formula": "Au2Zn7", "space_group": "P-3m1", "property": "Bader charges", "method": {"name": "r²SCAN, with Bader's analysis of the density", "program": "our DFT code", "known_error": "In our tests on over 100 crystals, our DFT code's and VASP's mean charges of an element differed by 0.01 e in the median, and by about 0.3 e at most, in perchlorates, where our DFT code's match a calculation with all the electrons."}, "notes": ["Sites are numbered by element in the order of the structure's list, and are given only where an element's atoms differ by 0.05 e or more.", "A Bader charge is not an oxidation state: in a salt it's usually smaller, and in an alloy it also counts how the atoms share the space.", "Our own script averages the atoms' charges, and gives any maximum of the density on a bond between two like atoms of a non-metal or metalloid to those atoms.", "Electrons between the atoms, as in an electride, count as an atom's unless the density has a maximum there.", "The values leave out spin–orbit coupling."], "structure": {"cell": {"a": 4.375, "c": 8.027}, "sites": [["Au", "2d", "1/3", "2/3", 0.2247], ["Zn", "1a", 0, 0, 0], ["Zn", "2c", 0, 0, 0.3362], ["Zn", "2d", "1/3", "2/3", 0.5571], ["Zn", "2d", "1/3", "2/3", 0.8913]], "relaxed_in": "r²SCAN", "starting_structure": "a calculated one from the Alexandria database"}, "values": {"mean_charges_e": {"Au": -0.94, "Zn": 0.27}, "charges_of_unlike_sites_e": {"Zn1": 0.2, "Zn2": 0.24, "Zn3": 0.23, "Zn4": 0.37}, "mean_basin_volumes_Å3": {"Au": 21.0, "Zn": 13.0}}, "ground_state": {"method": "r²SCAN", "program": "our DFT code", "energy_above_hull_meV_per_atom": 91, "magnetic_order": "none"}, "run_times": {"this_property": ["Our DFT code, r²SCAN single point with Bader charges (9 atoms, 726 k-points): 45 s on 4 vCPUs (Intel Xeon)."]}}